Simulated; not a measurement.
{"formula": "Nb5N6", "space_group": "P6_3/mcm", "property": "dilute substitutional solute", "of": {"solute": "Mg", "on_the_site_of": "Nb"}, "method": {"name": "r²SCAN supercell, relaxed in a fixed cell and corrected for its strain", "program": "dft", "known_error": "In pure non-magnetic metals, plain r²SCAN missed 22 measured heats of solution by 0.13 eV on average and up to 0.5, 32 changes of volume by 0.6 Å³ and up to 3.8, with transition metals' the worst, and 18 bindings with a vacancy by 0.07 eV and up to 0.2, and all three heats at saturation were 0.3 to 0.7 eV too high; no compound was checked."}, "notes": ["One atom of Mg took the place of one of Nb in a supercell of 88 atoms that repeats every 10.4 Å, and the atoms were relaxed in the fixed cell. Each of two unlike sites was calculated.", "No site between the atoms was calculated. Each relaxation kept its starting symmetry, so a lower form with less would have been missed. Zero-point motion and the entropy of vibrations are left out.", "An element's sites are numbered in the order in which the structure lists them."], "values": {"replaces": "Nb", "site": ["Nb", "4d", "1/3", "2/3", 0], "heat_of_solution_from_its_element_eV": -2.63, "chemical_potential_of_the_replaced_atom_for_that_heat_from_its_element_eV": -1.92, "heat_of_solution_at_saturation_eV": -0.45, "change_of_volume_Å3_per_solute_atom": -1.6}, "structure": {"cell": {"a": 5.21, "c": 10.405}, "sites": [["Nb", "4d", "1/3", "2/3", 0], ["Nb", "6g", 0.3244, 0, 0.25], ["N", "12k", 0.3414, 0, 0.6221]], "relaxed_in": "r²SCAN", "starting_structure": "a measured one from the Crystallography Open Database"}, "ground_state": {"method": "r²SCAN", "program": "dft", "energy_above_hull_meV_per_atom": 0, "magnetic_order": "none"}, "notes_on_the_results": {"notes": ["Its heat of solution on Nb1 is −2.63 eV, counted from hcp Mg (space group P6_3/mmc), so dissolving it gives off heat. By these energies the host can't form from its gas at 1000 K and 1 bar, so that is in the growth that needs the least of it, with a chemical potential, counted from the element at 0 K, of −1.92 eV for Nb, in equilibrium with solid NbN (structure by analogy). It would be −0.49 eV on Nb2. At saturation the heat on Nb1 is −0.45 eV, with chemical potentials, counted from the elements at 0 K, of −2.18 eV for Mg and −1.92 eV for Nb, in equilibrium with solid NbN (structure by analogy) and solid MgNb₂N₃ from our own calculations. That heat depends on how stable solid NbN and solid MgNb₂N₃ really are, for which only a predicted structure was used. With little or no cost even then, it may dissolve far beyond the dilute limit, or form a compound that isn't listed. The other elements' sites weren't calculated, and may be cheaper.", "Relaxing moves the nearest atoms: 6 N by 0.01 Å outwards on average. By the cell's stress and the host's bulk modulus, each atom of Mg would shrink the crystal by 1.6 Å³, or 14% of a mean atom's volume. No moment was put on the solute."]}, "run_times": {"this_property": ["Choice of a supercell: 2 s on 16 vCPUs (AMD EPYC).", "r²SCAN single point (22 atoms, 864 k-points): 47 s on 4 vCPUs (Intel Xeon Platinum 8488C).", "r²SCAN single point, 6 runs: from 14 s (22 atoms, 864 k-points) to 6.2 min (88 atoms, 6×6×6 k-mesh) on 16 vCPUs (AMD EPYC), summing to 14 min.", "r²SCAN relaxation in a fixed cell, 4 runs (88 atoms, 3×3×3 k-mesh): from 39 s (4 steps) to 87 s (6 steps) on 16 vCPUs (AMD EPYC), summing to 4.6 min.", "Together these used 5.0 vCPU-hours.", "Its runs, timed or not, include those on the perfect crystal, but not any shared ones behind its elements' energies and its competing phases."]}}